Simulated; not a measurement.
{"formula": "Hf4PdCuP2", "space_group": "Pm", "property": "optical response and colour of a metal", "method": {"name": "r²SCAN", "program": "dft", "known_error": "In our tests on 21 metals, its reflectance near 633 nm missed the measured one by 4 percentage points in the median, but by 19 to 28 in copper, TiN and AuAl₂, and in an earlier test by 38 in VN."}, "notes": ["The spectrum is that of independent particles, without local fields or spin–orbit coupling. The free electrons' damping isn't calculated, but taken as 0.1 eV. The transitions between bands are smeared by 0.1 eV, and their lifetimes, which would smooth peaks and dips, are left out.", "A reflectance is a flat surface's at normal incidence, and the colour is that of its mirror reflection in daylight. They and ε are means over polarisations. The film is free-standing and has that mean ε, and the sunlight is AM1.5G. The sphere is far smaller than the wavelength, and a value for a range is a mean over photon energy. The dip is the lowest clear local minimum from 390 to 750 nm, and its place is only rough.", "The lowest plasmon is taken as the first energy at which ε₁ rises through zero with an ε₂ under 2, or under 5 if that zero is sharp. The strongest peak of energy loss can lie far higher. Over 8 eV ε₁ often grazes zero, so the plasmon can be many eV wide, and another zero could have counted. Its energy hasn't been tested against measurement."], "structure": {"cell": {"a": 5.281, "b": 3.624, "c": 7.588, "beta": 110.19}, "sites": [["Hf", "1a", 0, 0, 0], ["Hf", "1a", 0.4912, 0, 0.4981], ["Hf", "1b", 0.0565, 0.5, 0.6589], ["Hf", "1b", 0.5508, 0.5, 0.138], ["Pd", "1a", 0.9131, 0, 0.3658], ["Cu", "1b", 0.6328, 0.5, 0.7838], ["P", "1a", 0.4142, 0, 0.8631], ["P", "1b", 0.1568, 0.5, 0.2733]], "relaxed_in": "r²SCAN", "starting_structure": "a calculated one from the Open Quantum Materials Database"}, "values": {"unscreened_plasma_energy_of_free_electrons_eV": 3.22, "least_unscreened_plasma_energy_over_polarisations_eV": 2.1, "polarisation_of_plasmon_and_onset": "in the direction in which the crystal conducts best", "lowest_plasmon_eV": 18.34, "interband_onset_eV": null, "reflectance_percent": {"450 nm": 40, "550 nm": 41, "633 nm": 46, "650 nm": 46}, "permittivity_at_633_nm": {"ε1": 2.6, "ε2": 15}, "dip_in_reflectance": {"wavelength_nm": 500, "reflectance_percent": 39}, "interband_ε2": {"0.5 eV": 60, "0.75 eV": 41, "1 eV": 31, "1.25 eV": 21, "1.5 eV": 16, "2 eV": 14, "3 eV": 13, "5 eV": 10}, "colour_CIELAB": {"L*": 71, "a*": 3, "b*": 2, "C*": 4}, "sunlight_absorbed_by_an_opaque_piece_percent": 49, "daylight_through_a_10_nm_film_percent": 34, "width_of_hyperbolic_range_eV": 0.0, "absorption_of_a_small_sphere_in_water_um2_per_um3": {"400 to 700 nm": 14, "700 to 1350 nm": 7.0}, "mean_interband_ε2_from_800_to_2500_nm": 31}, "ground_state": {"method": "r²SCAN", "program": "dft", "energy_above_hull_meV_per_atom": 79, "magnetic_order": "none"}, "notes_on_the_results": {"notes": ["The free electrons' plasma energy is 3.22 eV (4.5 along b, 2.5 along a and 2.1 perpendicular to the ab plane). The plasmon is given for light polarised in the direction in which the crystal conducts best. That polarisation's ε₁ first rises through zero at 1.73 eV, but with an ε₂ of 15 that is too damped to count as a plasmon. The lowest zero that is sharp, or has little loss, is the plasmon at 18.34 eV.", "For light polarised in the direction in which the crystal conducts best, the ε₂ of the transitions between bands is already over 1 at 0.3 eV, the lowest energy that is looked at, so no onset is given. A clear window, in which it stays under 1 just above the plasmon, is looked for only where the plasmon lies under 5 eV.", "At 633 nm, depending on the polarisation, the reflectance runs from 45 to 47%, a contrast of 2 points.", "The absorption of a small sphere of it in water has no strong, clear peak between 0.5 and 5 eV, but rises to 45 μm² per μm³ by 5 eV. The sphere's plasmon needs ε₁ near −3.5 and a small ε₂.", "From 5.02 eV to 6.83 eV, ε₁ is negative for one polarisation and positive for another, and that is the widest of several such stretches. But to count as hyperbolic it has to be larger in size than ε₂ in both, and no such range is 0.05 eV wide. Within that stretch it comes nearest at 6.51 eV, where ε is −1.3 + 8.9i along b and 1.3 + 9.3i along a."]}, "run_times": {"this_property": ["r²SCAN single point with independent-particle optics (8 atoms, 420 k-points, 210-point k-mesh for the optics, 143 bands, k·p interpolation between the k-points): 3.7 min on 4 vCPUs (Intel Xeon)."]}}